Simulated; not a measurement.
{"formula": "Na4UO2(CO3)3", "space_group": "Cc", "property": "large polarons", "method": {"name": "r²SCAN, by Fröhlich's model and Feynman's solution of it, from the band masses, the Born charges and the vibrations at Γ", "program": "dft", "known_error": "In our tests on six simple semiconductors and halides, the electrons' coupling lay within 20% of the value that follows from measurements in five (listed by Devreese, arXiv:cond-mat/0004497) and was half of it in CuCl (whose measured phonon we took from memory), and holes, edges of d or f bands and compounds of Pb, Bi or Po weren't tested."}, "notes": ["Spin–orbit coupling is left out. Where an edge is made of the levels of U, other than s levels, it can change that carrier's mass severalfold, and the other values change with the mass.", "Masses are in electron masses, at the polar phonons' energy from each band edge, and α is the Fröhlich coupling. The model leaves out short-range forces, which can trap a carrier whatever its α.", "Here k is in the reciprocal vectors of the cell that is given.", "The remaining notes are on the crystal's structure and ground state.", "Where empty 5f levels set the gap, that in r²SCAN can be far narrower than a hybrid functional's, and we haven't tested it against measurement.", "With spin–orbit coupling a gap in r²SCAN is usually too narrow, so it needn't be nearer the real one than the gap without."], "values": {"electron_frohlich_coupling": null, "electron_polaron_binding_meV": null, "electron_polaron_mass_m_e": null, "hole_frohlich_coupling": 25.6, "hole_polaron_binding_meV": null, "hole_polaron_mass_m_e": null, "mean_longitudinal_polar_phonon_meV": 43}, "structure": {"cell": {"a": 9.26, "b": 16.042, "c": 6.42, "beta": 92.13}, "sites": [["Na", "4a", 0, 0.0039, 0], ["Na", "4a", 0.0886, 0.2186, 0.7919], ["Na", "4a", 0.1312, 0.4364, 0.7944], ["Na", "4a", 0.285, 0.1518, 0.2121], ["U", "4a", 0.0022, 0.3338, 0.2567], ["C", "4a", 0.2942, 0.036, 0.7953], ["C", "4a", 0.3011, 0.3729, 0.2201], ["C", "4a", 0.41, 0.3357, 0.7376], ["O", "4a", 0.0418, 0.1878, 0.2004], ["O", "4a", 0.1981, 0.4283, 0.1948], ["O", "4a", 0.2, 0.0199, 0.2931], ["O", "4a", 0.2548, 0.2973, 0.243], ["O", "4a", 0.2646, 0.1145, 0.8297], ["O", "4a", 0.3239, 0.2748, 0.7812], ["O", "4a", 0.3717, 0.4105, 0.7323], ["O", "4a", 0.4323, 0.3918, 0.2236], ["O", "4a", 0.4293, 0.0218, 0.7613], ["O", "4a", 0.4738, 0.1639, 0.473], ["O", "4a", 0.5304, 0.1679, 0.0407]], "relaxed_in": "r²SCAN", "starting_structure": "a measured one from the Crystallography Open Database"}, "ground_state": {"method": "r²SCAN", "program": "dft", "energy_above_hull_meV_per_atom": 0, "magnetic_order": "none"}, "notes_on_the_results": {"notes": ["ε∞ is 2.65 and ε₀ is 6.89, and 1/ε∞ − 1/ε₀, as a mean over directions, is 0.234. The longitudinal polar modes that screen most lie between 19 and 170 meV. One mean stands for them only roughly.", "Electrons, at the zone-boundary point k = (0.5, 0.5, −0.5): by our interpolation, one of their bands is flat, or curves the other way, in some direction, so no mass is given, and the model isn't applied.", "Holes, at Γ: the conductivity mass is 40, and α uses ⟨√m⟩² = 34. Summed over the polar modes, α is 25.59, and with a mean phonon of 44 meV the length √(ħ/2mω) is 1.6 Å. The polaron is bound by 3160 meV, and its mass is 460000. With the band's anisotropy, the coupling adds to the polaron's mass, to first order, as α = 31.97 would in a round band. By direction and band, the masses run from about 6.3 to 98 or more, so one mass stands for them only roughly. The polaron's binding and mass count as no value, since so strongly coupled a carrier may well trap itself and hop, which a large polaron's model doesn't describe. Many carriers would lie further from the edge than the band was followed, so the conductivity mass and the polaron's mass are rough.", "Each band within 0.12 eV of an edge is calculated out to 0.4 Å⁻¹ from it, and interpolated smoothly between the calculated directions. The conductivity mass is from the carriers' mean squared speed in those bands, by Boltzmann's weights. Their kT is set to two fifths of the phonons' energy, so that a parabolic band's current would be carried at that energy.", "For the coupling and the range of masses, a band is taken as a parabola in each direction, which understates α and the polaron's mass where it flattens further out. Where it doesn't reach the phonons' energy, the parabola is fitted where it comes nearest to that, and is rough. In the coupling, a split-off band counts by its Boltzmann factor at 300 K, or is left out if it's over 0.04 eV away and flat in some direction. A polaron's mass is the conductivity mass times the factor that Feynman's whole solution gives for the ellipsoid that best fits its band."]}, "run_times": {"this_property": ["r²SCAN DFPT Γ-point phonons, permittivity and Born charges with their ground state (38 atoms, 36 k-points, 4×4×4 k-mesh for the field's response in a reduced basis): 87 min on 16 vCPUs (Intel Xeon).", "r²SCAN single point with band energies, 4 runs (38 atoms, 24 k-points): from 19 s (bands at 15 k-points) to 3.0 min (bands at 189 k-points) on 16 vCPUs, summing to 4.6 min.", "Together these used 24 vCPU-hours."]}}